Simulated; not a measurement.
{"formula": "BaTiO3", "space_group": "P6_3/mmc", "property": "point defect", "of": {"defect": "La on Ba's site", "site": ["Ba", "2b", 0, 0, 0.25]}, "method": {"name": "HSE06 supercell at one k-point, with the atoms held where r²SCAN left them after a search in PBEsol, and corrected for its size", "program": "VASP 6.6.1, with our DFT code for the band gap and the permittivities, and pydefect 0.10.1 for the correction"}, "notes": ["Only the nearest neighbours are listed, so longer bonds may be left out.", "A shallow level's depth isn't the hybrid's own, since the model takes its mass and permittivity from the study in r²SCAN. In such a compound of Ti, HSE06's gap may be too wide as well as too narrow, and the levels' depths err with it.", "The remaining notes are on the crystal's structure and ground state.", "The crystal lies 8 meV per atom above another structure of this formula, a measured one (COD 9016624) in space group R3m.", "A real form can lie above another if it is made at high pressure or temperature. DFT can also misrank two forms, as r²SCAN puts rutile above anatase, and hcp Co above bcc.", "The gap in r²SCAN is typically 20 to 30% too narrow, by our tests."], "caution": "Some of these results are doubtful; see the notes after them.", "values": {"host_band_gap_eV": 3.32, "stable_charges": [1, 0], "transition_levels": [{"charges": "+1/0", "above_valence_band_eV": 3.32, "below_conduction_band_eV": 0.0, "kind": "shallow donor"}]}, "structure": {"cell": {"a": 5.727, "c": 13.954}, "sites": [["Ba", "2b", 0, 0, 0.25], ["Ba", "4f", "1/3", "2/3", 0.097], ["Ti", "2a", 0, 0, 0], ["Ti", "4f", "1/3", "2/3", 0.6537], ["O", "6h", 0.5179, 0.0358, 0.25], ["O", "12k", 0.1652, 0.3304, 0.5806]], "relaxed_in": "r²SCAN", "starting_structure": "a measured one from the Crystallography Open Database"}, "ground_state": {"method": "r²SCAN", "program": "our DFT code", "energy_above_hull_meV_per_atom": 8, "magnetic_order": "none"}, "notes_on_the_results": {"notes": ["The perfect crystal gains by a distortion that a defect or a carrier set off in another calculation, so it is probably unstable at 0 K, and these numbers are for the undistorted form.", "Charges from +1 to −1 were calculated, in a supercell of 90 atoms whose images lie 9.9 Å apart. There, at one mean-value k-point, away from Γ, VASP relaxed eleven defect structures with PBEsol, and then, with r²SCAN, the best at each charge that the defect held. A relaxation stops, often at its first step in the second functional, once it is predicted to gain under 4 meV more in the first or 8 meV in the second, and that gain is counted. One that runs out of steps may have up to 50 meV left. The size correction (after Kumagai and Oba) uses a static permittivity taken as 121 to over 200 by axis. In our DFT code's perturbation theory with r²SCAN a polar vibration is imaginary, at 123i cm⁻¹, so the crystal has no static permittivity of its own, and that vibration is taken as real and very soft. Of two sites it is on the one that is lowest at a charge of +1, by 0.03 eV in PBEsol. Its other charges were started only there, and on another site its levels may differ.", "VASP then ran HSE06 on two of the defect's structures and on the perfect cell, with the atoms held. Those are the states that were stable in r²SCAN or might become so, with any other spin that lay lowest in PBEsol but that neither of the two could hold, and the hybrid hasn't tested any other charge. The valence-band top is the perfect cell's highest level, moved by r²SCAN's step from its k-point to the true top, and the gap of 3.3 eV is HSE06's by our DFT code.", "As the Fermi level rises through the gap, the defect's charge goes from +1 to 0. (+1/0) is shallow: no deeper state of its electron was found, and a hydrogen-like model with a calculated band mass of 0.73 free-electron masses binds it by under 0.01 eV. No negative state was found to be stable in the gap.", "Counting from the valence-band top, the study from r²SCAN's energies, in the same gap, has (+1/0) shallow, under 0.01 eV from the conduction-band bottom by a hydrogen-like model.", "At a charge of +1, it has 12 O at 2.75 to 2.81 Å and 2 Ti at 3.49 Å, where Ba had 12 O at 2.87 Å and 2 Ti at 3.49 Å.", "In HSE06 some of the charge is in a band at a charge of 0, so that state is left out.", "Where La has a partly filled d or f shell, its levels are less sure, since its structures and spins come from semilocal functionals, and a hybrid too can misplace such a shell. At a charge of −1 the extra electrons spread widely from each of the search's usual starting structures that settled in PBEsol, whose conduction band lies too low. So four distorted starting structures were relaxed again at a k-point where that band lies 0.19 eV higher. None gave a settled structure with those electrons localised in the gap. A DX centre isn't ruled out.", "These further numbers aren't settled. A state at a charge of 0 isn't counted, since some of the charge is in a band. If it is counted, then by HSE06's own states, at +1 and 0, (+1/0) lies 0.02 eV inside the conduction band. The energy of so spread an electron depends on the cell. At its one k-point, the perfect crystal's lowest empty level lies 0.15 eV above the conduction-band bottom, and the electron gains up to 0.11 eV by exchange with itself."], "on_the_method": {"known_error": "Twenty donors' levels were 0.13 eV from measured ones on average, but the eight deeper than 0.1 eV were 0.3 off and the worst 1.2."}}, "run_times": {"this_property": ["Our DFT code, r²SCAN single point (30 atoms, 32 k-points): 21 s on 4 vCPUs (Intel Xeon Platinum 8488C).", "Our DFT code, HSE06 single point (30 atoms, 32 k-points): 66 s on 16 vCPUs (AMD EPYC).", "Our DFT code, r²SCAN single point with band energies (30 atoms, 75 k-points, bands at 4 k-points): 23 s on 4 vCPUs (Intel Xeon 6975P-C).", "Our DFT code, r²SCAN DFPT Γ-point phonons, permittivity and Born charges with their ground state (30 atoms, 50 k-points, further k-points of its own for the field's response): 1.8 min on 16 vCPUs (AMD EPYC).", "pydefect, finite-size charge corrections, 18 runs: 2 to 5 s each on 4 vCPUs, summing to 46 s.", "Its runs, timed or not, include those on the perfect crystal, and the semilocal search for the defect's structures."]}}